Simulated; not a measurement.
{"formula": "FeI2F2", "space_group": "Cmmm", "property": "relaxed structure and formation energy", "method": {"name": "r²SCAN+U+rVV10 (U = 2.5 eV on Fe)", "program": "dft", "known_error": "On oxides and halides with a U in our tests, it missed measured formation enthalpies by 0.03 eV per atom and volumes by 2% on average; but in 131 F-rich crystals, r²SCAN+rVV10, mostly without a U, made every volume smaller than the measured one, by 6% on average. Its competing phases and elements may have used any of our builds. Put on one zero, their energies agreed within 0.13 meV per atom in nine of ten, but about one magnetic run in fifty ended in another state."}, "notes": ["The values with spin–orbit coupling rest on a further run, with no atom moved and the spins started along c. All the others leave it out.", "The hull is built from a list of measured and predicted phases of these elements, in the same method. Most of those were relaxed by a learned potential and then loosely by DFT, which in a few left the potential's cell as it was.", "The energies of the metals with a U, and of O₂, F₂ and Cl₂, each have a shift that is fitted to measured formation enthalpies.", "In our tests on fluorides of Cr and Co, the method favoured the metal's higher valence by about 0.2 eV per metal atom, which bears on the energy above the hull.", "The states at the Fermi level are averaged over about 0.1 eV.", "The formation energy is relative to Fe's fitted energy, solid I₂ and F₂'s fitted energy.", "Our list of phases has no other structure of this formula, so none was compared.", "r²SCAN+U+rVV10 can choose the wrong magnetic order, or give one to a crystal that really has none."], "caution": "Some of these results are doubtful; see the notes after them.", "structure": {"cell": {"a": 6.517, "b": 8.27, "c": 4.103}, "sites": [["Fe", "2a", 0, 0, 0], ["I", "4j", 0, 0.2464, 0.5], ["F", "4g", 0.2765, 0, 0]], "relaxed_in": "r²SCAN+U+rVV10 (U = 2.5 eV on Fe)", "before_relaxation": {"source": "a calculated one from the Open Quantum Materials Database", "space_group": "Immm", "cell": {"a": 7.166, "b": 7.513, "c": 7.802}, "sites": [["Fe", "4e", 0.2197, 0, 0], ["I", "4i", 0, 0, 0.2744], ["I", "4j", 0.5, 0, 0.2342], ["F", "8n", 0.2192, 0.2386, 0]]}}, "values": {"formation_energy_eV_per_atom": -1.207, "energy_above_hull_meV_per_atom": 315, "band_gap_eV": 0.0, "states_at_fermi_level_per_eV_per_atom": 0.11, "unenhanced_sommerfeld_coefficient_mJ_per_K2_per_mol_of_atoms": 0.26, "density_g_per_cm3": 5.22, "volume_Å3_per_atom": 22.11, "magnetic_order": "antiferromagnetic", "kind_of_order_is_decided_in_this_method": false, "net_moment_μB_per_formula_unit": 0.0, "formation_energy_with_spin_orbit_eV_per_atom": -1.207, "band_gap_with_spin_orbit_eV": 0.0, "states_at_fermi_level_with_spin_orbit_per_eV_per_atom": 0.12, "dimensions_of_bonding": 1, "is_polar": false, "nearest_neighbours_Å": {"Fe–F": 1.8, "Fe–I": 2.89}, "neighbours": {"Fe": "2 F at 1.80 Å (180° apart) and 4 I at 2.89 Å [FeF₂I₄ octahedron]", "I": "2 Fe at 2.89 Å (90° apart) and 2 I at 3.26 Å", "F": "1 Fe at 1.80 Å"}, "lowest_mixture_of_other_formulas": [{"formula": "FeF2", "space_group": "P4_2/mnm", "share_of_atoms": 0.6, "formation_energy_eV_per_atom": -2.537, "structure_is_from": "the Materials Project"}, {"formula": "I2", "share_of_atoms": 0.4}], "energy_above_that_mixture_meV_per_atom": 315}, "notes_on_the_results": {"notes": ["DFT reaches this structure both by itself and after a learned potential has taken the relaxation's first steps. No distortion of lower symmetry was looked for, except any that an order of spins or orbitals brings, so the crystal may be unstable against one.", "The crystal's relaxation began in space group Immm with 10 atoms in the primitive cell, and ended within 0.03 Å of the higher symmetry of space group Cmmm.", "Through its 4 I and 2 F, Fe shares edges with 2 Fe.", "The strongest bonds, judged by their lengths, form chains, and the shortest contact between those is F–F at 2.91 Å.", "The magnetic order is undecided, since the states that were compared may fill their orbitals differently.", "An earlier run with moments ended about 12 meV per atom below the ground state that is given, in a state of the electrons that the final runs didn't find again. So the crystal's energy is probably too high by about that, and the differences between its magnetic orders are in doubt.", "Occupations of the d shells' natural orbitals, out of 1 for each spin, with U = 2.5 eV on Fe: Fe, majority 1.00 × 4, 0.97 and minority 0.41, 0.28, 0.12 × 2, 0.03.", "The electrons with a U may settle in several states, and this is the lowest that a search found in this cell.", "The crystal comes out as a metal with its U, which suits insulators: a U favours moments, and an order of charges or orbitals that would open a gap can be missed."]}, "run_times": {"relaxation_and_ground_state": ["The learned potential PET-OMat, first guess at the structure, which DFT may not use (10 atoms): 13 s on 4 vCPUs (AMD EPYC).", "r²SCAN+U+rVV10 single point (10 atoms, 45 k-points, spin-polarised): 52 s on 4 vCPUs (Intel Xeon).", "r²SCAN+U+rVV10 single point (20 atoms, 200 k-points, spin-polarised): 5.8 min on 16 vCPUs (Intel Xeon).", "r²SCAN+U+rVV10 search for the lowest filling of the orbitals, 3 runs (spin-polarised, light settings): from 31 s to 2.0 min (both of those: 10 atoms, 16 k-points) on 4 vCPUs (Intel Xeon), summing to 3.1 min.", "r²SCAN+U+rVV10 single point, 15 runs: from 8 s (10 atoms, 96 k-points, light settings) to 26 s (10 atoms, 108 k-points, spin-polarised, light settings) on 4 vCPUs (Intel Xeon), summing to 4.1 min.", "r²SCAN+U+rVV10 single point, 10 runs (spin-polarised): from 11 s to 18 s (both of those: 20 atoms, 48 k-points, light settings) on 16 vCPUs (Intel Xeon), summing to 2.4 min.", "r²SCAN+U+rVV10 relaxation, 7 runs (spin-polarised): from 16 s (10 atoms, 72 k-points, 7 steps) to 2.1 min (20 atoms, 192 k-points, 4 steps) on 16 vCPUs (Intel Xeon), summing to 4.9 min.", "r²SCAN+U+rVV10 relaxation, 2 runs (20 atoms, spin-polarised): 15 min (200 k-points, 6 steps) and 17 min (96 k-points, 11 steps) on 32 vCPUs (Intel Xeon).", "r²SCAN+U+rVV10 single point with band energies (10 atoms, 400 k-points, bands at 198 k-points, spin-polarised): 33 s on 16 vCPUs (Intel Xeon).", "r²SCAN+U+rVV10 single point with density of states (10 atoms, 108 k-points, 864-point k-mesh for the density of states, spin-polarised): 28 s on 16 vCPUs (Intel Xeon).", "r²SCAN+U+rVV10+SOC single point with density of states (10 atoms, 108 k-points, 864-point k-mesh for the density of states): 75 s on 16 vCPUs (Intel Xeon).", "Together these used 22 vCPU-hours."]}}